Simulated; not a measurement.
{"formula": "K2CoWO2(PO4)2", "space_group": "P4_12_12", "property": "effective masses", "method": {"name": "r²SCAN+U without spin–orbit coupling or phonons, as the bare bands' conductivity masses, averaged over each edge's carriers at 300 K", "program": "The DFT code and BoltzTraP2 26.3.1"}, "notes": ["A carrier's mass is the harmonic mean over directions.", "The distance to the next band is the least at one k-point, among the states within 0.1 eV of the edge.", "The masses are averaged over magnetic domains.", "Spin–orbit coupling on its heavy atoms can change the masses markedly.", "The moments are held in their order, which a real crystal may have lost at 300 K. Another order, even of nearly the same energy, can halve or double a heavy mass.", "Values are capped at 50 mₑ. A heavier mass is only rough, and the interpolation's noise can make it far too light.", "These masses can depend strongly on the U, and with the same U two codes differed by a quarter in one of our tests. Real carriers in such a crystal may hop as small polarons, which are left out.", "The remaining notes are on the crystal's structure and ground state.", "In our tests on oxides, the gap in r²SCAN with a U missed measured ones by 0.5 eV on average, and was about as often too wide as too narrow.", "With spin–orbit coupling a gap in r²SCAN+U is usually too narrow, so it needn't be nearer the real one than the gap without.", "r²SCAN+U can choose the wrong magnetic order, or give one to a crystal that really has none."], "caution": "Some of these results are doubtful; see the notes after them.", "structure": {"cell": {"a": 9.219, "c": 10.757}, "sites": [["K", "8b", -0.0019, 0.2862, 0.2095], ["Co", "4a", 0.8635, 0.8635, 0], ["W", "4a", 0.3884, 0.3884, 0], ["P", "8b", 0.1708, 0.6763, 0.0038], ["O", "8b", 0.0021, 0.0446, 0.6312], ["O", "8b", 0.0085, 0.682, 0.9838], ["O", "8b", 0.0143, 0.2817, 0.7772], ["O", "8b", 0.2199, 0.7583, 0.1224], ["O", "8b", 0.2386, 0.2452, 0.6437]], "relaxed_in": "r²SCAN+U (U = 2.3 eV on Co and 3 eV on W)", "starting_structure": "a calculated one from the Materials Project"}, "values": {"electron_mass_mₑ": 16, "electron_masses_by_direction_mₑ": {"in the ab plane": 16, "along c": 14}, "electron_density_of_states_mass_mₑ": 9.7, "effective_density_of_conduction_states_at_300_K_per_cm3": 7.6e+20, "conduction_bottom_at": "Γ", "distance_to_the_next_conduction_band_of_its_spin_eV": 0.0, "hole_mass_mₑ": "over 50", "hole_masses_by_direction_mₑ": {"in the ab plane": "over 50", "along c": "over 50"}, "hole_density_of_states_mass_mₑ": 16, "effective_density_of_valence_states_at_300_K_per_cm3": 1.7e+21, "valence_top_at": "R", "distance_to_the_next_valence_band_of_its_spin_eV": 0.0}, "ground_state": {"method": "r²SCAN+U", "program": "dft", "energy_above_hull_meV_per_atom": 0, "magnetic_order": "antiferromagnetic", "kind_of_order_is_decided_in_this_method": false}, "notes_on_the_results": {"notes": ["Holes, whose edge lies at R: 65 mₑ in the ab plane and 330 along c, with a harmonic mean of 89. Their density-of-states mass, with all bands and valleys, is 16.3 mₑ. At the edge's own wavevector, the next band of its spin lies 0.05 eV lower. Among the states within 0.1 eV of the edge, that vertical distance falls to zero.", "The remaining notes are on the crystal's structure and ground state.", "The magnetic order is undecided, since the lowest states are too close to rank with confidence.", "The ground state's band edges weren't searched for again with spin–orbit coupling, so its gap with that may be too wide."], "on_the_method": {"known_error": "We have no test on magnets or on bands as narrow as its electrons' and holes', whose masses depend strongly on the functional and the U, and whose real carriers often hop as small polarons."}}, "run_times": {"this_property": ["r²SCAN+U single point with band energies, 7 runs (64 atoms, 54 k-points, spin-polarised): from 1.9 min (bands at 5 k-points) to 11 min (bands at 160 k-points) on 16 vCPUs (AMD EPYC), summing to 50 min.", "BoltzTraP2, band interpolation and Boltzmann transport (64 atoms, 28 bands, 148 irreducible k-points): 5 s on 4 vCPUs (Intel Xeon).", "Together these used 13 vCPU-hours."]}}